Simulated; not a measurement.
{"formula": "NiPtSn2", "space_group": "P-3m1", "property": "relaxed structure and formation energy", "method": {"name": "r²SCAN", "program": "our DFT code", "known_error": "On alloys and other crystals with few anions or none in our tests, it missed measured formation enthalpies by 0.05 eV per atom and volumes by 1.5% on average. Its competing phases and elements may have used one too. Put on one zero, their energies agreed within 0.13 meV per atom in nine of ten, but about one magnetic run in fifty ended in another state."}, "notes": ["A learned potential took the relaxation's first steps, and DFT finished it. No distortion of lower symmetry was looked for, except any that an order of spins or orbitals brings, so the crystal may be unstable against one.", "The values with spin–orbit coupling rest on a further run, with no atom moved. All the others leave it out. In our tests on six compounds, our DFT code and VASP differed by 0.01 eV per atom on average in the coupling's effect on the formation energy.", "The hull is built from a list of measured and predicted phases of these elements, in the same method. Most of those were relaxed by a learned potential and then loosely by DFT, which in a few left the potential's cell as it was.", "In our tests the cohesive energies of 22 transition metals missed by 0.4 eV per atom on average, and a compound carries its elements' errors in proportion.", "The states at the Fermi level are averaged over about 0.1 eV.", "The formation energy is relative to ferromagnetic fcc Ni, fcc Pt and grey Sn.", "Our list of phases has no other structure of this formula, so none was compared.", "r²SCAN puts grey tin, the reference for Sn, about 0.1 eV per atom too far below white tin, the metal (against the real difference in Mehl et al., arXiv:2010.07168). So a metal's formation energy can be about 0.1 eV too high for each Sn atom, as our fit to measured intermetallics also finds, with a wide scatter. That changes its energy above the hull only where elemental Sn is a competing phase."], "values": {"formation_energy_eV_per_atom": -0.432, "energy_above_hull_meV_per_atom": 0, "cohesive_energy_eV_per_atom": 4.65, "band_gap_eV": 0.0, "states_at_fermi_level_per_eV_per_atom": 0.41, "unenhanced_sommerfeld_coefficient_mJ_per_K2_per_mol_of_atoms": 0.96, "density_g_per_cm3": 10.95, "volume_Å3_per_atom": 18.62, "magnetic_order": "none", "formation_energy_with_spin_orbit_eV_per_atom": -0.416, "band_gap_with_spin_orbit_eV": 0.0, "states_at_fermi_level_with_spin_orbit_per_eV_per_atom": 0.41, "dimensions_of_bonding": 3, "is_polar": false, "nearest_neighbours_Å": {"Ni–Pt": 2.62, "Ni–Sn": 2.63}, "neighbours": {"Ni": "2 Pt at 2.62 Å and 6 Sn at 2.63 Å", "Pt": "2 Ni at 2.62 Å and 6 Sn at 2.73 Å", "Sn": "3 Ni at 2.63 Å and 3 Pt at 2.73 Å"}, "shortest_distances_of_other_pairs_Å": {"Sn–Sn": 3.37}, "lowest_mixture_of_other_formulas": [{"formula": "Ni6Sn5", "space_group": "C2/c", "share_of_atoms": 0.458, "formation_energy_eV_per_atom": -0.226, "structure_is_from": "our own calculations"}, {"formula": "PtSn", "space_group": "P6_3/mmc", "share_of_atoms": 0.333, "formation_energy_eV_per_atom": -0.607, "structure_is_from": "the Materials Project"}, {"formula": "Pt2Sn3", "space_group": "P6_3/mmc", "share_of_atoms": 0.208, "formation_energy_eV_per_atom": -0.511, "structure_is_from": "the Materials Project"}], "energy_above_that_mixture_meV_per_atom": -20}, "structure": {"cell": {"a": 4.049, "c": 5.244}, "sites": [["Ni", "1a", 0, 0, 0], ["Pt", "1b", 0, 0, 0.5], ["Sn", "2d", "1/3", "2/3", 0.2315]], "relaxed_in": "r²SCAN", "before_relaxation": {"source": "a guess, made by putting other elements into another crystal's structure, and relaxing or resizing it with learned potentials", "space_group": "P-3m1", "cell": {"a": 4.053, "c": 5.25}, "sites": [["Ni", "1a", 0, 0, 0], ["Pt", "1b", 0, 0, 0.5], ["Sn", "2d", "1/3", "2/3", 0.2316]]}}, "notes_on_the_results": {"notes": ["The relaxed crystal is itself among the listed phases, one built by analogy with a form of NiPtGe₂.", "No lower state came from starting with parallel or opposed spins."]}, "run_times": {"relaxation_and_ground_state": ["The learned potential PET-OMat, first guess at the structure, which DFT may not use (4 atoms): 10 s on 4 vCPUs (Intel Xeon).", "Our DFT code, r²SCAN single point, 8 runs: from 8 s (4 atoms, 144 k-points, spin-polarised) to 20 s (8 atoms, 243 k-points, spin-polarised, light settings) on 4 vCPUs (AMD EPYC), summing to 84 s.", "Our DFT code, r²SCAN single point, 2 runs (8 atoms, 288 k-points, spin-polarised, light settings): 12 s each on 16 vCPUs (AMD EPYC).", "Our DFT code, r²SCAN relaxation (4 atoms, 486 k-points, 6 steps): 13 s on 4 vCPUs (AMD EPYC).", "Our DFT code, r²SCAN relaxation (4 atoms, 3,328 k-points, 4 steps): 12 s on 16 vCPUs (AMD EPYC).", "Our DFT code, r²SCAN single point with band energies (4 atoms, 800 k-points, bands at 359 k-points): 19 s on 4 vCPUs (AMD EPYC).", "Our DFT code, r²SCAN single point with density of states (4 atoms, 2,112 k-points): 16 s on 4 vCPUs (AMD EPYC).", "Our DFT code, r²SCAN+SOC single point with density of states (4 atoms, 2,112 k-points): 16 s on 16 vCPUs (AMD EPYC).", "Together these used 23 vCPU-minutes."]}}